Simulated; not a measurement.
{"formula": "CaY2SnO6", "space_group": "R-3", "property": "effective masses", "method": {"name": "r²SCAN without spin–orbit coupling or phonons, as the bare bands' conductivity masses, averaged over each edge's carriers at 300 K", "program": "The DFT code and BoltzTraP2 26.3.1", "known_error": "In our tests against HSE06 with spin–orbit coupling, r²SCAN's mean masses were 8% off for the electrons of 12 semiconductors and 13% off for the holes of nine, which were mostly too light."}, "notes": ["A carrier's mass is the harmonic mean over directions.", "The distance to the next band is the least at one k-point, among the states within 0.1 eV of the edge.", "Coordinates of k are in the reciprocal axes of the conventional cell.", "The remaining notes are on the crystal's structure and ground state.", "The gap in r²SCAN is typically 20 to 30% too narrow, by our tests."], "structure": {"cell": {"a": 5.802, "c": 14.476}, "sites": [["Ca", "3a", 0, 0, 0], ["Y", "6c", 0, 0, 0.286], ["Sn", "3b", 0, 0, 0.5], ["O", "18f", 0.0155, 0.2871, 0.5892]], "relaxed_in": "r²SCAN", "starting_structure": "a calculated one from the Alexandria database"}, "values": {"electron_mass_mₑ": 0.46, "electron_masses_by_direction_mₑ": {"in the ab plane": 0.5, "along c": 0.39}, "electron_density_of_states_mass_mₑ": 0.45, "effective_density_of_conduction_states_at_300_K_per_cm3": 7.7e+18, "conduction_bottom_at": "Γ", "distance_to_the_next_conduction_band_eV": 1.04, "hole_mass_mₑ": 2.1, "hole_masses_by_direction_mₑ": {"in the ab plane": 1.8, "along c": 3.4}, "hole_density_of_states_mass_mₑ": 4.5, "effective_density_of_valence_states_at_300_K_per_cm3": 2.4e+20, "valence_top_at": "zone-boundary point k = (0.5, 0, 0.5)", "distance_to_the_next_valence_band_eV": 0.15}, "ground_state": {"method": "r²SCAN", "program": "dft", "energy_above_hull_meV_per_atom": 99, "magnetic_order": "none"}, "run_times": {"this_property": ["r²SCAN single point with band energies, 2 runs (10 atoms, 4×4×4 k-mesh): 8 s (bands at 38 k-points) and 11 s (bands at 60 k-points) on 4 vCPUs (Intel Xeon).", "r²SCAN single point with band energies, 4 runs (10 atoms, 4×4×4 k-mesh): from 5 s (bands at 258 k-points) to 11 s (bands at 298 k-points) on 16 vCPUs (AMD EPYC), summing to 30 s.", "BoltzTraP2, band interpolation and Boltzmann transport (10 atoms, 5 bands, 614 irreducible k-points): 29 s on 4 vCPUs (AMD EPYC).", "Together these used 11 vCPU-minutes."]}}